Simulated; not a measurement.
{"formula": "Tl2CdP2O7", "space_group": "C2/c", "property": "electric field gradients and quadrupole couplings", "method": {"name": "r²SCAN", "program": "dft", "known_error": "In our tests on 74 crystals, 83 quadrupole couplings of various elements lay typically 10% from the measured ones, and within 25% four times in five, though small ones can be far off."}, "notes": ["The gradients are for atoms at rest. Vzz is the tensor's principal value of largest size. A coupling is the size of eQVzz/h, for the isotope's tabulated quadrupole moment Q (Stone, IAEA, INDC(NDS)-0833, 2021). A site's number counts its element's sites in the structure's order.", "Spin–orbit coupling is left out, which can move the gradients at and beside Tl. In our tests it moved some heavy elements' by next to nothing, and Bi's in Bi₂Se₃ by over half.", "We haven't compared a gradient at Tl with measurement, so the known error doesn't cover it.", "The remaining notes are on the crystal's structure and ground state.", "The gap in r²SCAN is typically 20 to 30% too narrow, by our tests.", "With spin–orbit coupling a gap in r²SCAN is usually too narrow, so it needn't be nearer the real one than the gap without."], "values": {"sites": {"Tl": {"Vzz_1e21_V_per_m2": -7.35, "asymmetry": 0.51}, "Cd": {"Vzz_1e21_V_per_m2": 5.91, "asymmetry": 0.49}, "P": {"Vzz_1e21_V_per_m2": 6.13, "asymmetry": 0.14}, "O1": {"Vzz_1e21_V_per_m2": 13.0, "asymmetry": 0.4, "Vzz_axis": "at 22° to its shortest bond (to P)", "isotope": "17O", "quadrupole_coupling_size_MHz": 8.07, "highest_NQR_line_MHz": 2.35}, "O2": {"Vzz_1e21_V_per_m2": 8.87, "asymmetry": 0.18, "Vzz_axis": "towards a neighbouring P", "isotope": "17O", "quadrupole_coupling_size_MHz": 5.49, "highest_NQR_line_MHz": 1.64}, "O3": {"Vzz_1e21_V_per_m2": 9.14, "asymmetry": 0.12, "Vzz_axis": "towards a neighbouring P", "isotope": "17O", "quadrupole_coupling_size_MHz": 5.66, "highest_NQR_line_MHz": 1.69}, "O4": {"Vzz_1e21_V_per_m2": 9.12, "asymmetry": 0.2, "Vzz_axis": "towards a neighbouring P", "isotope": "17O", "quadrupole_coupling_size_MHz": 5.64, "highest_NQR_line_MHz": 1.68}}}, "structure": {"cell": {"a": 10.037, "b": 5.699, "c": 12.817, "beta": 106.27}, "sites": [["Tl", "8f", 0.1469, 0.2192, 0.6659], ["Cd", "4c", 0.25, 0.25, 0], ["P", "8f", 0.033, 0.2832, 0.3724], ["O", "4e", 0, 0.1755, 0.25], ["O", "8f", 0.1088, 0.4852, 0.871], ["O", "8f", 0.109, 0.3203, 0.1087], ["O", "8f", 0.1188, 0.0926, 0.4421]], "relaxed_in": "r²SCAN", "starting_structure": "a guess, made by putting other elements into another crystal's structure, and relaxing or resizing it with learned potentials"}, "ground_state": {"method": "r²SCAN", "program": "dft", "energy_above_hull_meV_per_atom": 0, "magnetic_order": "none"}, "notes_on_the_results": {"notes": ["By Löwdin's projections, O1's p orbital along the axis of Vzz holds 1.48 electrons, and the two across it 1.80 each on average; O3's p orbital along the axis of Vzz holds 1.57 electrons, and the two across it 1.78 each on average; O4's p orbital along the axis of Vzz holds 1.58 electrons, and the two across it 1.77 each on average. These counts move charge from anions to cations, so they compare only between sites with like neighbours, and to about 0.03 electron. In our tests such counts followed large changes of a gradient, but not always those of about 10%."]}, "run_times": {"this_property": ["r²SCAN single point with electric field gradients (24 atoms, 120 k-points): 12 s on 16 vCPUs (Intel Xeon).", "r²SCAN single point (24 atoms, 120 k-points): 22 s on 16 vCPUs (Intel Xeon).", "Together these used 9.1 vCPU-minutes."]}}